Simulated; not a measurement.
{"formula": "Sr2Al3Ge4", "space_group": "Cmce", "property": "Bader charges", "method": {"name": "r²SCAN, with Bader's analysis of the density", "program": "our DFT code", "known_error": "In our tests on over 100 crystals, our DFT code's and VASP's mean charges of an element differed by 0.01 e in the median, and by about 0.3 e at most, in perchlorates, where our DFT code's match a calculation with all the electrons."}, "notes": ["Sites are numbered by element in the order of the structure's list, and are given only where an element's atoms differ by 0.05 e or more.", "A Bader charge is not an oxidation state: in a salt it's usually smaller, and in an alloy it also counts how the atoms share the space.", "Our own script averages the atoms' charges, and gives any maximum of the density on a bond between two like atoms of a non-metal or metalloid to those atoms.", "Electrons between the atoms, as in an electride, count as an atom's unless the density has a maximum there."], "values": {"mean_charges_e": {"Sr": 1.32, "Al": 1.28, "Ge": -1.62}, "charges_of_unlike_sites_e": {"Al1": 1.36, "Al2": 1.24, "Ge1": -1.58, "Ge2": -1.67}, "mean_basin_volumes_Å3": {"Sr": 18.3, "Al": 11.7, "Ge": 29.8}}, "structure": {"cell": {"a": 6.105, "b": 15.644, "c": 8.001}, "sites": [["Sr", "8f", 0, 0.1119, 0.4132], ["Al", "4a", 0, 0, 0], ["Al", "8e", 0.25, 0.2841, 0.25], ["Ge", "8e", 0.25, 0.4464, 0.25], ["Ge", "8f", 0, 0.1894, 0.048]], "relaxed_in": "r²SCAN", "starting_structure": "a calculated one from the Alexandria database"}, "ground_state": {"method": "r²SCAN", "program": "our DFT code", "energy_above_hull_meV_per_atom": 137, "magnetic_order": "none"}, "run_times": {"this_property": ["Our DFT code, r²SCAN single point with Bader charges (18 atoms, 240 k-points): 24 s on 16 vCPUs (Intel Xeon)."]}}